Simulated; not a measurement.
{"formula": "Ca2PuO5", "space_group": "C2/c", "property": "electric field gradients and quadrupole couplings", "method": {"name": "r²SCAN+U (U = 1 eV on Pu)", "program": "dft", "known_error": "In our tests on 74 crystals, none a known magnet or with a U, 83 quadrupole couplings lay typically 10% from the measured ones, but small ones can be far off, and in four salts with nearly degenerate d orbitals Fe's Mössbauer splittings were mostly 1.6 to 3 times too large."}, "notes": ["The gradients are for atoms at rest. Vzz is the tensor's principal value of largest size. A coupling is the size of eQVzz/h, for the isotope's tabulated quadrupole moment Q (Stone, IAEA, INDC(NDS)-0833, 2021). A site's number counts its element's sites in the structure's order.", "Spin–orbit coupling is left out, which can move the gradients at and beside Pu. In our tests it moved some heavy elements' by next to nothing, and Bi's in Bi₂Se₃ by over half.", "The gradients are those of the magnetic state, whose order, uneven filling of the orbitals or slight distortion can give a site a gradient or an asymmetry that the structure's symmetry forbids. Where it makes a site's atoms differ, the largest is given. An NQR line leaves out the hyperfine field of that order, which would split it.", "The remaining notes are on the crystal's structure and ground state.", "With spin–orbit coupling a gap in r²SCAN+U is usually too narrow, so it needn't be nearer the real one than the gap without.", "r²SCAN+U can choose the wrong magnetic order, or give one to a crystal that really has none."], "caution": "The crystal's structure or ground state is in some doubt; see the notes after the results.", "values": {"sites": {"Ca": {"Vzz_1e21_V_per_m2": 2.37, "asymmetry": 0.41, "isotope": "43Ca", "quadrupole_coupling_size_MHz": 2.34, "highest_NQR_line_MHz": 0.493}, "Pu": {"Vzz_1e21_V_per_m2": null}, "O1": {"Vzz_1e21_V_per_m2": -3.69, "asymmetry": 0.7, "Vzz_axis": "at 88° to its shortest bond (to Pu)", "isotope": "17O", "quadrupole_coupling_size_MHz": 2.28, "highest_NQR_line_MHz": 0.634}, "O2": {"Vzz_1e21_V_per_m2": 4.28, "asymmetry": 0.48, "Vzz_axis": "towards a neighbouring Pu", "isotope": "17O", "quadrupole_coupling_size_MHz": 2.65, "highest_NQR_line_MHz": 0.763}, "O3": {"Vzz_1e21_V_per_m2": 4.55, "asymmetry": 0.66, "Vzz_axis": "towards a neighbouring Pu", "isotope": "17O", "quadrupole_coupling_size_MHz": 2.82, "highest_NQR_line_MHz": 0.789}}}, "structure": {"cell": {"a": 11.896, "b": 5.606, "c": 7.935, "beta": 114.99}, "sites": [["Ca", "8f", 0.1366, 0.4986, 0.2569], ["Pu", "4a", 0, 0, 0], ["O", "4e", 0, 0.1892, 0.25], ["O", "8f", 0.0706, 0.3086, 0.9598], ["O", "8f", 0.1664, 0.1406, 0.6444]], "relaxed_in": "r²SCAN+U (U = 1 eV on Pu)", "starting_structure": "a calculated one from the Alexandria database"}, "ground_state": {"method": "r²SCAN+U", "program": "dft", "energy_above_hull_meV_per_atom": 21, "magnetic_order": "antiferromagnetic"}, "notes_on_the_results": {"notes": ["In 10²¹ V/m², Vzz comes out as −28.1 (asymmetry 0.63) at Pu. That isn't given as a value, since the f shell may be partly filled, and this calculation can't be relied on for which of its orbitals are filled.", "By Löwdin's projections, O1's p orbital along the axis of Vzz holds 1.70 electrons, and the two across it 1.59 each on average; O2's p orbital along the axis of Vzz holds 1.51 electrons, and the two across it 1.64 each on average; O3's p orbital along the axis of Vzz holds 1.50 electrons, and the two across it 1.64 each on average. These counts move charge from anions to cations, so they compare only between sites with like neighbours, and to about 0.03 electron. In our tests an imbalance of under 0.2 electron followed the gradient poorly.", "The remaining notes are on the crystal's structure and ground state.", "Another structure of this formula, one built by analogy in space group P2_1/c, lies 21 meV per atom below the crystal.", "The ground state's moments on plutonium are the spins alone, without the orbital moments that spin–orbit coupling brings. The real moments on plutonium, and their order, may be quite different, or they may vanish.", "The electrons with a U may settle in several states, and this is the lowest that a search found in this cell.", "The ground state's band edges weren't searched for again with spin–orbit coupling, so its gap with that may be too wide."]}, "run_times": {"this_property": ["r²SCAN+U single point with electric field gradients (32 atoms, 96 k-points, spin-polarised): 2.7 min on 16 vCPUs (Intel Xeon).", "r²SCAN+U single point (32 atoms, 96 k-points, spin-polarised): 2.4 min on 16 vCPUs (Intel Xeon).", "Together these used 81 vCPU-minutes."]}}